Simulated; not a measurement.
{"formula": "Ni8Ga2B", "space_group": "Immm", "property": "electric field gradients and quadrupole couplings", "method": {"name": "r²SCAN", "program": "our DFT code", "known_error": "In our tests on 74 crystals, none a known magnet or with a U, 83 quadrupole couplings lay typically 10% from the measured ones, but small ones can be far off, and in four salts with nearly degenerate d orbitals Fe's Mössbauer splittings were mostly 1.6 to 3 times too large."}, "notes": ["The gradients are for atoms at rest. Vzz is the tensor's principal value of largest size. A coupling is the size of eQVzz/h, for the isotope's tabulated quadrupole moment Q (Stone, IAEA, INDC(NDS)-0833, 2021). A site's number counts its element's sites in the structure's order.", "The gradients are those of the magnetic state, whose order, uneven filling of the orbitals or slight distortion can give a site a gradient or an asymmetry that the structure's symmetry forbids. Where it makes a site's atoms differ, the largest is given. An NQR line leaves out the hyperfine field of that order, which would split it."], "caution": "Some of these results are doubtful; see the notes after them.", "values": {"sites": {"Ni1": {"Vzz_1e21_V_per_m2": -0.66, "asymmetry": 0.05, "isotope": "61Ni", "quadrupole_coupling_size_MHz": 2.57, "highest_NQR_line_MHz": 1.28}, "Ni2": {"Vzz_1e21_V_per_m2": -1.09, "asymmetry": 0.94, "isotope": "61Ni", "quadrupole_coupling_size_MHz": 4.28, "highest_NQR_line_MHz": 2.43}, "Ni3": {"Vzz_1e21_V_per_m2": -1.62, "asymmetry": 0.61, "isotope": "61Ni", "quadrupole_coupling_size_MHz": 6.33, "highest_NQR_line_MHz": 3.36}, "Ga": {"Vzz_1e21_V_per_m2": -1.89, "asymmetry": 0.33, "Vzz_axis": "along a", "isotope": "69Ga", "quadrupole_coupling_size_MHz": 7.8, "highest_NQR_line_MHz": 3.97}, "B": {"Vzz_1e21_V_per_m2": 1.36, "asymmetry": 0.19, "isotope": "11B", "quadrupole_coupling_size_MHz": 1.34, "highest_NQR_line_MHz": 0.672}}}, "structure": {"cell": {"a": 3.986, "b": 5.035, "c": 11.717}, "sites": [["Ni", "4g", 0, 0.2457, 0], ["Ni", "4i", 0, 0, 0.1833], ["Ni", "8l", 0, 0.248, 0.3736], ["Ga", "4j", 0.5, 0, 0.3138], ["B", "2b", 0, 0.5, 0.5]], "relaxed_in": "r²SCAN", "starting_structure": "a calculated one from the Alexandria database"}, "ground_state": {"method": "r²SCAN", "program": "our DFT code", "energy_above_hull_meV_per_atom": 103, "magnetic_order": "antiferromagnetic"}, "notes_on_the_results": {"notes": ["By Löwdin's projections, Ga's p orbital along the axis of Vzz holds 0.94 electrons, and the two across it 0.91 each on average. These counts move charge from anions to cations, so they compare only between sites with like neighbours, and to about 0.03 electron. In our tests an imbalance of under 0.2 electron followed the gradient poorly.", "The gradient at Ni1, Ni2 and Ni3 is less sure than the known error says. In our repeats of gradients over 0.3 × 10²¹ V/m² that passed our other checks, our DFT code's and VASP's sizes differed by over a quarter at 17 of 48 sites of Ni and 12 of 44 of Ir, against 4% of all others.", "At Ni1, Ni2, Ni3 and B, a coarser mesh of k-points may change the gradient by up to a quarter, or by 0.04 × 10²¹ V/m² where it is small.", "Where the asymmetry is near 1, Vzz's sign and axis say little.", "The remaining notes are on the crystal's structure and ground state.", "DFT often gives a metal weak moments that the real one lacks, so this one's may not be real."]}, "run_times": {"this_property": ["Our DFT code, r²SCAN single point with electric field gradients, 2 runs (22 atoms, spin-polarised): 55 s (378 k-points) and 2.2 min (792 k-points) on 16 vCPUs (Intel Xeon).", "Our DFT code, r²SCAN single point (22 atoms, 480 k-points, spin-polarised): 92 s on 16 vCPUs (Intel Xeon).", "Together these used 74 vCPU-minutes."]}}